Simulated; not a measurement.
{"formula": "Fe11InO16", "space_group": "Cmcm", "property": "magnetic ground state among collinear orders", "method": {"name": "r²SCAN+U (U = 2.5 eV on Fe)", "program": "dft", "known_error": "On oxides and halides with a U in our tests, it told rightly whether a magnet has a net moment or is an antiferromagnet in 158 of 184, missed measured ordered moments by 0.3 μB on average, and gave an order to 10 of 11 that really have none. Its competing phases and elements may have used any of our builds. Put on one zero, their energies agreed within 0.13 meV per atom in nine of ten, but about one magnetic run in fifty ended in another state."}, "notes": ["The moments are spins alone, and a site's is that within a sphere whose radius is about 0.4 of its atom's shortest bond.", "A label such as Fe1 counts that element's sites, in the structure's order.", "In our tests on oxides, the gap in r²SCAN with a U missed measured ones by 0.5 eV on average, and was about as often too wide as too narrow."], "caution": "Some of these results are doubtful; see the notes after them.", "structure": {"cell": {"a": 11.978, "b": 17.108, "c": 6.016}, "sites": [["Fe", "4a", 0, 0, 0], ["Fe", "4b", 0, 0.5, 0], ["Fe", "4c", 0, 0.189, 0.25], ["Fe", "8d", 0.25, 0.25, 0], ["Fe", "8g", 0.1329, 0.3725, 0.25], ["Fe", "8g", 0.1178, 0.8786, 0.25], ["Fe", "8g", 0.2495, 0.0606, 0.25], ["In", "4c", 0, 0.6884, 0.25], ["O", "8f", 0, 0.1258, 0.5058], ["O", "8f", 0, 0.3837, 0.0259], ["O", "8g", 0.1157, 0.4984, 0.25], ["O", "8g", 0.1231, 0.996, 0.25], ["O", "8g", 0.1232, 0.2576, 0.25], ["O", "8g", 0.1375, 0.7591, 0.25], ["O", "16h", 0.2542, 0.1227, 0.5102]], "relaxed_in": "r²SCAN+U (U = 2.5 eV on Fe)", "starting_structure": "a calculated one from the Materials Project"}, "values": {"magnetic_order": "ferrimagnetic", "kind_of_order_is_decided_in_this_method": true, "net_moment_μB_per_formula_unit": 21.0, "magnetisation_T": 0.79, "site_moments_μB": {"Fe1": 3.44, "Fe2": 3.97, "Fe3": -3.72, "Fe4": 3.46, "Fe5": 3.88, "Fe6": 3.7, "Fe7": -3.72, "O1": 0.05, "O2": 0.23, "O3": 0.13, "O5": 0.05, "O6": 0.15, "O7": 0.05}, "list_of_orders": [{"order": "the ground state's order (spins opposed in none of the Fe6–Fe6 pairs at 2.87 Å, none of the Fe1–Fe6 pairs at 2.96 Å, all of the Fe6–Fe7 pairs at 3.51 Å, all of the Fe3–Fe5 pairs at 3.54 Å and none of the Fe1–Fe2 pairs at 6.02 Å)", "energy_meV_per_magnetic_atom": -148}, {"order": "spins opposed in none of the Fe6–Fe6 pairs at 2.87 Å, half of the Fe1–Fe6 pairs at 2.96 Å, all of the Fe6–Fe7 pairs at 3.51 Å, all of the Fe3–Fe5 pairs at 3.54 Å and all of the Fe1–Fe2 pairs at 6.02 Å", "energy_meV_per_magnetic_atom": -127}, {"order": "spins opposed in none of the Fe6–Fe6 pairs at 2.87 Å, half of the Fe1–Fe6 pairs at 2.96 Å, all of the Fe6–Fe7 pairs at 3.51 Å, all of the Fe3–Fe5 pairs at 3.54 Å and none of the Fe1–Fe2 pairs at 6.02 Å", "energy_meV_per_magnetic_atom": -127}, {"order": "spins opposed in all of the Fe6–Fe6 pairs at 2.87 Å, half of the Fe1–Fe6 pairs at 2.96 Å, all of the Fe6–Fe7 pairs at 3.51 Å, half of the Fe3–Fe5 pairs at 3.54 Å and half of the Fe1–Fe2 pairs at 6.02 Å", "energy_meV_per_magnetic_atom": -81}, {"order": "parallel spins", "energy_meV_per_magnetic_atom": 0}]}, "ground_state": {"method": "r²SCAN+U", "program": "dft", "energy_above_hull_meV_per_atom": 12}, "notes_on_the_results": {"notes": ["By their coarse meshes of k-points, the list's energies can be several meV off.", "The lowest calculated mixture of competing phases rests on the fitted energy of Fe, with which that metal's compounds are usually off by 0.1 eV for each of its atoms, and seldom by over 0.3. Alloys and other metal-rich compounds of Fe are left out in r²SCAN+U, and one of them might lower the mixture.", "Spins are parallel out to 3.18 Å, and opposed in all of the Fe6–Fe7 pairs at 3.49 Å and in all of the Fe1–Fe7 pairs at 3.50 Å.", "This is the lowest state found from 90 collinear starts. The list's distances and energies, per Fe, are from rougher runs with fewer k-points, on the structure relaxed from parallel spins. With the two compared states relaxed and with the full k-points, this state lies 156 meV per Fe below parallel spins. The list leaves out further states, from −126 up.", "The electrons with a U may settle in several states, and this is the lowest that a search found in this cell."]}}